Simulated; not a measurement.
{"property": "XPS core-level shifts at a defect", "host": "wurtzite AlN", "formula": "AlN", "space_group": "P6_3mc", "defect": "Mg on a site of Al next to Y on a site of Al", "symbol": "Mg_Al–Y_Al(-1)", "charge": -1, "series": ["Core-level shifts of Mg in wurtzite AlN", "Core-level shifts of Y in wurtzite AlN", "Core-level shifts of the host's atoms around a guest on a site of Al next to Y on a site of Al in wurtzite AlN"], "method": "Every value is calculated by DFT, and not measured, in the plane-wave PAW program VASP 6.6.1. The cell has 160 sites, on a lattice from r²SCAN in our DFT code, with one mean-value k-point, a cutoff of 410 eV and the PAW files Al_GW, Mg_GW, N and Y_sv. The start is the lowest state of this charge in an earlier search of many sites, shapes and spins, in r²SCAN and HSE06. Its relaxation is in the meta-GGA r²SCAN, as a closed shell. That state's bonds, charges and core levels are used to choose at most three atoms, within 5.5 Å of the defect. On that structure, r²SCAN, the screened hybrid HSE06 and the GGA PBEsol give each one's binding energy as the difference of two total energies (ΔSCF), without and with a whole core hole. Its electron leaves the cell, the valence electrons relax, and the atoms and the other core electrons are held. The hole has no spin, and there is no spin–orbit coupling. Such an energy holds a constant of the PAW file, so only its shift is given, from a reference in the same supercell. Our own code aligns each cell with the perfect one by its far atoms' core levels, and takes out the potential of a charged defect's images, as Kumagai and Oba's point charges (Phys. Rev. B 89, 195205) in the crystal's calculated static permittivity. Bader charges are from critic2, with the smooth valence density summed in the whole density's basins, so they can differ from all-electron ones. The warm-ups start from neutral atoms' density, which in a charged cell draws a harmless warning from VASP's mixer (BRMIX).", "definitions": "A positive shift is to a higher binding energy. It's that between two peaks of one sample, with one Fermi level, in the limit of few defects. A defect that moves the Fermi level also moves all the peaks together, which isn't counted. A charged defect's own potential is counted, with no screening by free carriers or by a nearby defect of the other sign. The initial-state part is from the Kohn–Sham core level in the ground state, and the screening part is the rest, which is negative where the electrons screen the hole better than at the reference. The final state is the one that an SCF with a closed shell reached, and there are no satellites, widths or intensities. Few atoms lie beside a dilute defect, so a shift doesn't show that its peak could be seen. A small v is a vacancy.", "lab_check": "This method missed its lab check, whose mark was a mean miss of 25%. On 36 shifts of a host's atom with one or two known bonds changed, r²SCAN's mean miss was 0.63 eV, or 56% of the measured shifts' mean size (59% in HSE06 and 52% in PBEsol). Of the 34 that were measured at 0.3 eV or more, it gave 33 the right sign and 1 almost no shift, but it gave the smaller shift of Si–H in silicon the wrong sign. All are lines of O, C, Si, Ge or As, so no metal's line was checked, and none was measured at a lone defect in a bulk crystal. They are of the same bond at a surface, at an interface or in a film, where its strain, screening and charge differ. Our shift was too large in 13 of the 14 where our defect was charged (mostly O–H), and too small in 15 of the 22 where it was neutral. On 6 shifts between two forms of a guest, mostly in heavily doped or implanted samples, r²SCAN's mean miss was 2.55 eV (89%), with every sign right. Most of that miss is from two shifts in SiO₂ between forms of opposite charge, which it made about 2.5 times too large.", "known_error": "In our tests in r²SCAN, a cell about twice as large moved 35 shifts at 16 charged defects by a mean 0.02 eV (1.5% of their mean size) and at most 0.08, and 12 shifts at 6 neutral ones by a mean 0.04 eV (6%) and at most 0.15, at a deep defect in silicon. A cutoff of 600 eV with harder PAW files for the light elements moved 20 shifts by a mean 0.01 eV (0.7%). Like atoms' core levels in the perfect cells differ by up to 0.04 eV, and mostly by under 0.01, so a shift of under 0.1 eV means little. Searching 61 defects again, with three times the random moves, found a lower state at 7 of their 183 stable charges (4%).", "notes": ["In our test on one pair of gas molecules, the frozen core of this PAW file for Mg made the Mg 2p shift 13% larger than all-electron ΔSCF's in PySCF."], "lines": [{"line": "Mg 2p", "atom": "Mg1", "which": "the defect's own Mg", "neighbours_in_r²SCAN": "4 N at 2.00 to 2.06 Å", "Bader_charge_in_r²SCAN_e": 1.6, "against": "the line of Mg_Al(-1) in the same crystal", "shift_eV": {"r²SCAN": 0.01, "HSE06": 0.01, "PBEsol": 0.01}, "agreement_between_methods": "The three methods agree that it's within 0.1 eV of zero. They span 0.00 eV.", "parts_in_r²SCAN_eV": {"initial_state": 0.05, "screening": -0.04}, "alignment_and_images_included_in_r²SCAN_eV": 0.03, "reference_sites_in_r²SCAN": [{"neighbours": "4 N at 2.02 to 2.05 Å", "Bader_charge_e": 1.61}]}, {"line": "Y 3d", "atom": "Y2", "which": "the defect's own Y", "neighbours_in_r²SCAN": "5 N at 2.12 to 2.90 Å", "Bader_charge_in_r²SCAN_e": 1.93, "against": "the line of Y_Al(0) in the same crystal", "shift_eV": {"r²SCAN": -0.66, "HSE06": -0.66, "PBEsol": -0.64}, "agreement_between_methods": "The three methods agree on the sign. They span 0.02 eV, or 3% of their mean size.", "parts_in_r²SCAN_eV": {"initial_state": -0.65, "screening": -0.01}, "alignment_and_images_included_in_r²SCAN_eV": -0.43, "reference_sites_in_r²SCAN": [{"neighbours": "5 N at 2.16 to 2.92 Å", "Bader_charge_e": 1.95}]}, {"line": "N 1s", "atom": "N5", "which": "the N whose bonds the defect changes most, or one of several such, which is on or near a site of its own, 2.0 Å from the nearest part of the defect", "neighbours_in_r²SCAN": "2 Al at 1.81 Å, 1 Mg at 2.03 Å and 1 Y at 2.12 Å", "Bader_charge_in_r²SCAN_e": -2.22, "against": "the line of N in the perfect crystal", "shift_eV": {"r²SCAN": -1.68, "HSE06": -1.69, "PBEsol": -1.59}, "agreement_between_methods": "The three methods agree on the sign. They span 0.10 eV, or 6% of their mean size.", "parts_in_r²SCAN_eV": {"initial_state": -1.5, "screening": -0.18}, "alignment_and_images_included_in_r²SCAN_eV": -0.4, "reference_sites_in_r²SCAN": [{"neighbours": "4 Al at 1.89 to 1.90 Å", "Bader_charge_e": -2.4}]}], "structure_in_r²SCAN": {"shape": "One Mg lies on a 4-fold site of Al, with 4 N at 2.00 to 2.06 Å. One Y lies on a 4-fold site of Al, with 5 N at 2.12 to 2.90 Å. Those two atoms are 3.09 Å apart.", "largest_force_eV_per_Å": 0.03, "triplet_above_the_closed_shell_at_this_structure_and_k_point_eV": 5.28, "nearest_and_most_shifted_atoms": {"columns": "atom, x, y and z (Å from the defect's middle), Bader charge (e), and initial-state shift (eV; Al 2p, Mg 2p, N 1s and Y 3d) from its own site in the perfect crystal, or for one of the defect's own atoms from its reference", "rows": ["Mg1 0.813 0.475 -1.224 +1.60 +0.05", "Y2 -0.813 -0.475 1.224 +1.93 -0.65", "N3 2.440 -0.544 -1.796 -2.37 -1.21", "N4 0.756 2.397 -1.794 -2.37 -1.19", "N5 0.976 0.570 0.795 -2.22 -1.50", "N6 -0.921 -0.533 -1.674 -2.37 -0.65", "N7 -2.608 0.593 0.651 -2.28 -0.97", "N8 -0.797 -2.567 0.646 -2.28 -0.98", "N9 -0.804 -0.463 3.447 -2.30 -0.67", "N10 0.747 0.436 -4.185 -2.41 -0.24", "Al11 0.755 2.264 -3.635 +2.40 -0.55", "Al12 2.329 -0.478 -3.635 +2.40 -0.57", "Al13 -0.816 -0.469 -3.573 +2.39 -0.26", "Al14 3.872 0.418 -1.152 +2.40 -0.63", "Al15 2.304 3.154 -1.147 +2.40 -0.62", "Al16 -0.818 -2.346 -1.207 +2.40 -0.65", "Al17 2.369 -0.444 1.348 +2.40 -0.72", "Al18 0.803 2.285 1.347 +2.40 -0.71"]}, "references": {"Mg_Al(-1)": "One Mg lies on a 4-fold site of Al, with 4 N at 2.02 to 2.05 Å.", "Y_Al(0)": "One Y lies on a 4-fold site of Al, with 5 N at 2.16 to 2.92 Å."}, "primitive_cell_Å": ["3.1071 0.0000 0.0000", "-1.5536 2.6908 0.0000", "0.0000 0.0000 4.9789"], "supercell_matrix": [[-4, 0, 0], [1, -2, 2], [2, 5, 0]], "nearest_image_Å": 12.4}, "run_times": ["r²SCAN relaxation in VASP, with core levels and a triplet's single point, 3 runs (160 atoms): 474 to 799 s each on 16 vCPUs (AMD EPYC).", "r²SCAN relaxation of the perfect cell in VASP, with core levels (160 atoms): 205 s on 16 vCPUs (AMD EPYC).", "r²SCAN single point in VASP, and its Bader charges in critic2, 4 runs (160 atoms): 196 to 282 s each on 16 vCPUs (AMD EPYC, Intel Xeon).", "r²SCAN single points without a core hole and with each, in VASP, from a semilocal warm-up, 4 runs (160 atoms): 313 to 1,331 s each on 16 vCPUs (AMD EPYC, Intel Xeon).", "HSE06 single point without a core hole, in VASP, from a semilocal warm-up, 4 runs (160 atoms): 527 to 717 s each on 16 vCPUs (AMD EPYC, Intel Xeon).", "HSE06 single point with a core hole, in VASP, from a semilocal warm-up, 6 runs (160 atoms): 395 to 809 s each on 16 vCPUs (AMD EPYC, Intel Xeon).", "PBEsol single points without a core hole and with each, in VASP, from a semilocal warm-up, 4 runs (160 atoms): 100 to 261 s each on 16 vCPUs (AMD EPYC, Intel Xeon).", "PBEsol single point without a core hole, in VASP, from a semilocal warm-up (160 atoms): 59 s on 16 vCPUs (Intel Xeon)."]}